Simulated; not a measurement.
{"formula": "AgAsSe", "space_group": "P2_1", "property": "surface energy and work function", "of": {"face": "(1 0 -1)", "termination": "Ag, with AsSe at 0.39 Å beneath it as cut"}, "method": {"name": "r²SCAN on a slab", "program": "dft", "known_error": "In our r²SCAN tests, work functions were 0.2 eV too low on average and up to 0.7 (37 faces of 16 crystals), and five elements' mean surface energies within 21% of measurement; compounds' are untested."}, "notes": ["The surface stress is rough: in our test on one face of a metal, it went from 0.8 to 1.9 N/m with the mesh and the thickness.", "The cut breaks 5.7 Ag–Se (2.61 Å) bonds per nm², besides 5.7 Ag–As (3.35 Å) contacts, for the two new faces together.", "The slab is bare and stoichiometric. A learned potential (PET-OMat) chose its cut and starting positions, from which r²SCAN relaxed it, with its middle held. A reconstruction may have been missed, and no other thickness was tried.", "The remaining notes are on the crystal's structure and ground state.", "r²SCAN puts Cu's and Ag's filled d levels too high, so such a compound's gap is typically 0.6 to 1.1 eV too narrow, and can close."], "caution": "Some of these results are doubtful; see the notes after them.", "structure": {"cell": {"a": 4.782, "b": 3.822, "c": 7.853, "beta": 90.83}, "sites": [["Ag", "2a", 0.1452, 0, 0.3898], ["As", "2a", 0.329, 0.1382, 0.9854], ["Se", "2a", 0.3526, 0.2912, 0.6868]], "relaxed_in": "r²SCAN", "starting_structure": "a calculated one from the Alexandria database", "slab": {"atoms": 24, "thickness_A": 16.4, "surface_cell": {"a": 3.82, "b": 9.13, "gamma": 90.0}}}, "values": {"surface_energy_J_per_m2": 0.1, "work_function_eV": 4.91, "tensile_surface_stress_averaged_over_directions_N_per_m": -0.3, "outer_atoms_move_out_from_slab_middle_A": {"Ag": -1.28}}, "ground_state": {"method": "r²SCAN", "program": "dft", "energy_above_hull_meV_per_atom": 84, "magnetic_order": "none"}, "notes_on_the_results": {"notes": ["Relaxing forms new Ag–Se bonds of 2.59 Å in place of severed ones.", "It moves Se atoms by up to 1.5 Å, so the values are of a face that has rearranged, and may no longer end as it was cut.", "The surface energy is so low that long-range dispersion forces, which r²SCAN lacks, may add much to it.", "The slab has a gap of 0.14 eV, at whose middle the Fermi level is taken.", "The atoms of so soft a crystal can stay where the learned potential left them, with forces under the limit, so the outer atoms' moves are unsure.", "The remaining notes are on the crystal's structure and ground state.", "Another structure of this formula, one from the Materials Project in space group Pnma, lies 53 meV per atom below the crystal."]}, "run_times": {"this_property": ["The learned potential PET-OMat, first guess at the structure, which DFT may not use (6 atoms): 9 s on 4 vCPUs (AMD EPYC).", "The learned potential PET-OMat, screening and relaxations of candidate slabs, 3 runs (at most 112 atoms): from 52 s (1 face) to 5.1 min (14 faces) on 16 vCPUs (AMD EPYC), summing to 7.0 min.", "r²SCAN relaxation in a fixed cell, 3 runs (cell with vacuum): from 26 s (12 atoms, 80 k-points, 5 steps) to 2.3 min (24 atoms, 40 k-points, 11 steps) on 16 vCPUs (AMD EPYC), summing to 3.4 min.", "r²SCAN single point, 6 runs: from 15 s (6 atoms, 1,470 k-points) to 75 s (24 atoms, 90 k-points, cell with vacuum) on 16 vCPUs (AMD EPYC), summing to 3.4 min.", "r²SCAN single point with band energies, 3 runs (cell with vacuum): from 30 s (12 atoms, 180 k-points, bands at 33 k-points) to 74 s (24 atoms, 90 k-points, bands at 21 k-points) on 16 vCPUs (AMD EPYC), summing to 2.5 min.", "Together these used 4.3 vCPU-hours.", "These runs were for 3 cuts of its faces together."]}}